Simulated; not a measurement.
{"material": "Pb(001) on LaPO₄(010) (monazite structure)", "family": "metal films on oxides and halides", "design": {"metal": "Pb(001)", "substrate": "LaPO4(010)"}, "interface": "Pb(001) on LaPO₄(010) (monazite structure)", "metal_structure": "fcc", "model": "A clean film on a clean face, at 0 K. It is strained to a common cell with at least six of its atoms to a layer, and never to a smaller one or a multiple of that, even where the two lattices match, so it usually meets the face at many different sites. The work of adhesion is the work to part them, or twice the metal's surface energy if that is less. The contact angle follows from it by the Young–Dupré equation.", "method": "r²SCAN+rVV10 with PAW at 450 eV, in the DFT code. The learned potential PET-MAD searched for the face's reconstruction and the film's placing, and DFT relaxed the lowest that it found, with the ceramic's lower half held and the film's outer layers rigid. There is no dipole correction. Each material's crystal and surface energy, and an insulator's band edges, were calculated once beforehand, and aren't among this design's timed runs.", "check_against_measurements": {"summary": "The work of adhesion was compared with published wetting, mostly read at second hand (Harding 1970, Ogino 1973, Li 1992, Gladkikh 2015, and others). Nearly all is of liquid drops, whose works were divided by 0.78, the median ratio of the liquids' measured tensions to the calculated surface energies. On 46 pairs, changes were 0.73 J/m² off, against 0.84 for predicting none, but changes of substrate alone were no better than predicting none, and Fe, Co and Ni on silica came out about 1 J/m² too low. So the least change is supported only for a change of metal. A single contact angle, fitted to all pairs, does better, at 0.60. Pairs that reacted in the laboratory were left out, though some are allowed here, such as Ti on MgO. The angle was not scored, and the height and the barrier are unchecked. Three pairs that were found later, on Y₂O₃ and BaTiO₃, were missed by 0.4 to 0.6 J/m², and leave those figures nearly as they are. Only 16 of the listed crystals were compared, so the rest are unchecked, as are films of Sb, Bi and compounds.", "properties": {"work of adhesion": {"bar": "missed, with an error in a change of 0.73 J/m² where at most 0.45 was allowed, and 73% of signs right where 80% were needed", "least_change_taken_as_resolved": "0.8 J/m²"}}, "failed": {"a work of adhesion's change between two substrates": "an error in a change of 0.68 J/m², against a bar of 0.45 and 0.60 for predicting no change"}}, "warnings": ["To fit the cell, the film is strained by over 7% in one direction, far more than a thick film would hold. The work to part is that strained film's, while the metal's surface energy, which sets the contact angle and caps the work of adhesion, is the unstrained one."], "work_of_adhesion_J_per_m2": 0.34, "work_to_part_J_per_m2": 0.34, "work_to_part_before_sides_relax_J_per_m2": 0.35, "work_to_part_by_PET_MAD_J_per_m2": 0.13, "given_back_as_sides_relax_J_per_m2": {"film": 0.01, "ceramic": 0.01}, "contact_angle_degrees": 106, "metal_surface_energy_J_per_m2": 0.47, "ceramic_surface_energy_mean_of_both_faces_J_per_m2": 0.8, "first_layer_above_highest_ceramic_atom_angstrom": 2.46, "first_layer_to_nearest_ceramic_atom": {"Pb–O": {"least_angstrom": 2.9, "mean_angstrom": 3.41, "film_atoms": 7, "film_atoms_near_the_least": 3, "near_means_within_angstrom": 0.35}, "Pb–La": {"least_angstrom": 3.71, "mean_angstrom": 4.37, "film_atoms": 7, "film_atoms_near_the_least": 2, "near_means_within_angstrom": 0.35}, "Pb–P": {"least_angstrom": 3.74, "mean_angstrom": 4.33, "film_atoms": 7, "film_atoms_near_the_least": 2, "near_means_within_angstrom": 0.35}}, "in_the_top_angstrom_of_a_cell_of_the_bare_face": "2 O and 1 P", "area_angstrom2": 86.2, "film_principal_strains": [0.0788, -0.0693], "angle_as_laid_between_film_shortest_in_plane_bond_and_face_shortest_repeat_degrees": 30.2, "k_mesh": [3, 3, 1], "electron_barrier_with_HSE06_edges_eV": 3.29, "ceramic_HSE06_gap_on_its_mesh_eV": 7.56, "barrier_range_over_the_middle_atoms_eV": 0.25, "barrier_definition": "The bulk's HSE06 conduction edge, lined up on the electrostatic potential at the slab's middle atoms, less the slab's r²SCAN+rVV10 Fermi level. The range is the span of those atoms' line-ups. That span is between single sites of a thin, relaxed slab, and isn't the mean's error. In 173 test designs the innermost atoms alone moved the mean by at most about 0.25 eV.", "bulk_HSE06_and_r2SCAN_edges_seconds_on_16_CPUs": 391, "crystals": ["LaPO₄ is indexed in P21/c, with a = 6.492 Å, b = 7.067 Å, c = 8.277 Å, β = 126.6°, as DFT relaxed it. It started from the Crystallography Open Database's entry 9001647, which PET-MAD relaxed first."], "structure_relaxed_by_PET_MAD": {"cell_angstrom": [[-8.277, 0.0, 0.0], [-0.528, -10.419, 0.0], [0.0, 0.0, 34.969]], "elements": ["O", "O", "O", "O", "La", "La", "P", "P", "O", "O", "O", "O", "O", "O", "O", "O", "P", "P", "La", "La", "O", "O", "O", "O", "O", "O", "O", "O", "La", "La", "P", "P", "O", "O", "O", "O", "O", "O", "O", "O", "P", "P", "La", "La", "O", "O", "O", "O", "O", "O", "O", "O", "La", "La", "P", "P", "O", "O", "O", "O", "O", "O", "O", "O", "P", "P", "La", "La", "O", "O", "O", "O", "O", "O", "O", "O", "La", "La", "P", "P", "O", "O", "O", "O", "O", "O", "O", "O", "P", "P", "La", "La", "O", "O", "O", "O", "Pb", "Pb", "Pb", "Pb", "Pb", "Pb", "Pb", "Pb", "Pb", "Pb", "Pb", "Pb", "Pb", "Pb", "Pb", "Pb", "Pb", "Pb", "Pb", "Pb", "Pb", "Pb", "Pb", "Pb", "Pb", "Pb", "Pb", "Pb"], "positions_angstrom": [[-5.61, -0.474, 5.5], [-1.736, -5.684, 5.5], [-3.218, -1.29, 6.146], [-7.62, -6.499, 6.146], [-7.26, -9.073, 6.584], [-2.857, -3.864, 6.584], [-4.724, -1.242, 6.48], [-0.849, -6.452, 6.48], [-0.38, -0.24, 6.805], [-4.782, -5.45, 6.805], [-5.141, -2.728, 6.654], [-1.267, -7.938, 6.654], [-5.122, -8.014, 6.962], [-0.72, -2.805, 6.962], [-4.801, -0.417, 7.815], [-0.926, -5.627, 7.815], [-4.79, -6.699, 7.71], [-0.388, -1.489, 7.71], [-3.034, -9.479, 7.718], [-6.908, -4.27, 7.718], [-3.403, -6.979, 8.296], [-7.277, -1.769, 8.296], [-1.446, -1.162, 8.793], [-5.848, -6.371, 8.793], [-7.438, -9.247, 8.957], [-3.036, -4.038, 8.957], [-5.453, -3.491, 9.569], [-1.579, -8.7, 9.569], [-5.795, -0.864, 10.035], [-1.92, -6.073, 10.035], [-4.0, -3.548, 10.058], [-8.402, -8.757, 10.058], [-4.081, -9.74, 10.044], [-7.956, -4.531, 10.044], [-3.657, -2.124, 10.494], [-8.059, -7.334, 10.494], [-3.864, -7.331, 10.982], [-7.739, -2.122, 10.982], [-8.297, -9.798, 11.201], [-3.894, -4.588, 11.201], [-4.237, -8.786, 11.26], [-8.111, -3.577, 11.26], [-1.649, -0.934, 11.27], [-6.051, -6.144, 11.27], [-5.743, -8.741, 11.612], [-1.34, -3.531, 11.612], [-3.351, -9.386, 12.364], [-7.226, -4.177, 12.364], [-5.454, -1.033, 12.478], [-1.58, -6.242, 12.478], [-3.066, -1.677, 13.246], [-7.469, -6.882, 13.248], [-7.162, -9.486, 13.562], [-2.76, -4.279, 13.566], [-4.572, -1.628, 13.585], [-0.699, -6.835, 13.588], [-0.516, -0.617, 13.665], [-4.915, -5.826, 13.668], [-4.948, -3.08, 13.87], [-1.073, -8.288, 13.871], [-5.152, -8.29, 14.368], [-0.752, -3.082, 14.368], [-4.727, -0.673, 14.803], [-0.856, -5.883, 14.808], [-4.809, -6.868, 14.808], [-0.407, -1.66, 14.803], [-3.012, -9.562, 14.81], [-6.888, -4.357, 14.812], [-3.352, -6.933, 15.286], [-7.225, -1.726, 15.275], [-1.36, -1.17, 15.911], [-5.767, -6.381, 15.911], [-7.38, -9.274, 16.076], [-2.971, -4.063, 16.09], [-5.411, -3.439, 16.564], [-1.542, -8.651, 16.568], [-5.788, -0.948, 17.111], [-1.914, -6.159, 17.135], [-4.03, -3.723, 17.168], [-8.433, -8.937, 17.16], [-4.007, -10.026, 17.063], [-7.863, -4.833, 17.081], [-3.701, -2.406, 17.914], [-8.1, -7.625, 17.91], [-3.718, -7.689, 18.176], [-7.583, -2.484, 18.162], [-8.451, -10.183, 18.069], [-4.056, -4.962, 18.084], [-4.124, -9.171, 18.366], [-7.98, -3.964, 18.379], [-1.556, -1.35, 18.303], [-5.981, -6.54, 18.31], [-5.625, -9.157, 18.708], [-1.215, -3.94, 18.699], [-3.221, -9.887, 19.386], [-7.098, -4.667, 19.413], [-8.808, -2.366, 21.894], [-10.109, -5.382, 21.833], [-11.238, -8.439, 21.879], [-12.594, -11.45, 21.9], [-13.356, -4.024, 21.82], [-6.355, -7.018, 21.997], [-7.901, -9.865, 21.9], [-6.256, -1.736, 24.145], [-7.594, -4.667, 24.063], [-8.909, -7.607, 24.228], [-10.212, -10.621, 24.294], [-11.083, -3.194, 24.275], [-12.313, -6.213, 24.286], [-13.645, -9.224, 24.242], [-8.634, -2.47, 26.992], [-9.968, -5.447, 26.992], [-11.301, -8.423, 26.992], [-12.634, -11.4, 26.992], [-13.44, -3.958, 26.992], [-6.496, -6.935, 26.992], [-7.829, -9.912, 26.992], [-6.232, -1.726, 29.469], [-7.565, -4.702, 29.469], [-8.898, -7.679, 29.469], [-10.232, -10.656, 29.469], [-11.037, -3.214, 29.469], [-12.37, -6.191, 29.469], [-13.704, -9.168, 29.469]]}, "structure_relaxed_by_DFT": {"cell_angstrom": [[-8.277, 0.0, 0.0], [-0.528, -10.419, 0.0], [0.0, 0.0, 34.969]], "elements": ["O", "O", "O", "O", "La", "La", "P", "P", "O", "O", "O", "O", "O", "O", "O", "O", "P", "P", "La", "La", "O", "O", "O", "O", "O", "O", "O", "O", "La", "La", "P", "P", "O", "O", "O", "O", "O", "O", "O", "O", "P", "P", "La", "La", "O", "O", "O", "O", "O", "O", "O", "O", "La", "La", "P", "P", "O", "O", "O", "O", "O", "O", "O", "O", "P", "P", "La", "La", "O", "O", "O", "O", "O", "O", "O", "O", "La", "La", "P", "P", "O", "O", "O", "O", "O", "O", "O", "O", "P", "P", "La", "La", "O", "O", "O", "O", "Pb", "Pb", "Pb", "Pb", "Pb", "Pb", "Pb", "Pb", "Pb", "Pb", "Pb", "Pb", "Pb", "Pb", "Pb", "Pb", "Pb", "Pb", "Pb", "Pb", "Pb", "Pb", "Pb", "Pb", "Pb", "Pb", "Pb", "Pb"], "positions_angstrom": [[-5.61, -0.474, 5.5], [-1.736, -5.684, 5.5], [-3.218, -1.29, 6.146], [-7.62, -6.499, 6.146], [-7.26, -9.073, 6.584], [-2.857, -3.864, 6.584], [-4.724, -1.242, 6.48], [-0.849, -6.452, 6.48], [-0.38, -0.24, 6.805], [-4.782, -5.45, 6.805], [-5.141, -2.728, 6.654], [-1.267, -7.938, 6.654], [-5.122, -8.014, 6.962], [-0.72, -2.805, 6.962], [-4.801, -0.417, 7.815], [-0.926, -5.627, 7.815], [-4.79, -6.699, 7.71], [-0.388, -1.489, 7.71], [-3.034, -9.479, 7.718], [-6.908, -4.27, 7.718], [-3.403, -6.979, 8.296], [-7.277, -1.769, 8.296], [-1.446, -1.162, 8.793], [-5.848, -6.371, 8.793], [-7.438, -9.247, 8.957], [-3.036, -4.038, 8.957], [-5.453, -3.491, 9.569], [-1.579, -8.7, 9.569], [-5.795, -0.864, 10.035], [-1.92, -6.073, 10.035], [-4.0, -3.548, 10.058], [-8.402, -8.757, 10.058], [-4.081, -9.74, 10.044], [-7.956, -4.531, 10.044], [-3.657, -2.124, 10.494], [-8.059, -7.334, 10.494], [-3.864, -7.331, 10.982], [-7.739, -2.122, 10.982], [-8.297, -9.798, 11.201], [-3.894, -4.588, 11.201], [-4.237, -8.786, 11.26], [-8.111, -3.577, 11.26], [-1.649, -0.934, 11.27], [-6.051, -6.144, 11.27], [-5.743, -8.741, 11.612], [-1.34, -3.531, 11.612], [-3.351, -9.386, 12.364], [-7.226, -4.177, 12.364], [-5.454, -1.033, 12.478], [-1.58, -6.242, 12.478], [-3.064, -1.679, 13.232], [-7.466, -6.889, 13.23], [-7.158, -9.485, 13.58], [-2.756, -4.276, 13.578], [-4.57, -1.632, 13.584], [-0.694, -6.84, 13.584], [-0.515, -0.624, 13.649], [-4.918, -5.831, 13.643], [-4.942, -3.087, 13.866], [-1.066, -8.295, 13.869], [-5.154, -8.294, 14.36], [-0.752, -3.087, 14.367], [-4.728, -0.676, 14.797], [-0.849, -5.883, 14.799], [-4.81, -6.868, 14.791], [-0.409, -1.661, 14.798], [-3.008, -9.557, 14.804], [-6.88, -4.346, 14.811], [-3.349, -6.925, 15.262], [-7.226, -1.719, 15.273], [-1.362, -1.167, 15.903], [-5.762, -6.372, 15.895], [-7.381, -9.258, 16.062], [-2.975, -4.053, 16.06], [-5.412, -3.428, 16.561], [-1.546, -8.652, 16.565], [-5.785, -0.94, 17.128], [-1.916, -6.15, 17.124], [-4.024, -3.712, 17.148], [-8.433, -8.928, 17.15], [-4.026, -10.003, 17.012], [-7.853, -4.818, 17.051], [-3.686, -2.392, 17.888], [-8.104, -7.611, 17.896], [-3.714, -7.669, 18.133], [-7.566, -2.479, 18.165], [-8.435, -10.173, 18.061], [-4.038, -4.952, 18.064], [-4.108, -9.156, 18.318], [-7.972, -3.964, 18.356], [-1.541, -1.356, 18.306], [-5.974, -6.542, 18.302], [-5.602, -9.149, 18.695], [-1.208, -3.938, 18.666], [-3.181, -9.868, 19.314], [-7.103, -4.684, 19.388], [-8.818, -2.324, 21.899], [-10.062, -5.347, 21.817], [-11.279, -8.392, 21.809], [-12.618, -11.458, 21.856], [-13.297, -4.069, 21.776], [-6.325, -7.048, 21.961], [-7.903, -9.841, 21.798], [-6.261, -1.726, 24.038], [-7.508, -4.694, 24.002], [-8.944, -7.586, 24.134], [-10.252, -10.585, 24.182], [-11.093, -3.171, 24.208], [-12.276, -6.208, 24.226], [-13.662, -9.22, 24.167], [-8.638, -2.47, 26.882], [-9.971, -5.447, 26.882], [-11.304, -8.424, 26.882], [-12.638, -11.4, 26.882], [-13.443, -3.958, 26.882], [-6.499, -6.935, 26.882], [-7.832, -9.912, 26.882], [-6.235, -1.726, 29.359], [-7.568, -4.702, 29.359], [-8.902, -7.679, 29.359], [-10.235, -10.656, 29.359], [-11.04, -3.214, 29.359], [-12.374, -6.191, 29.359], [-13.707, -9.168, 29.359]]}, "run_times": ["search of a film's placings with PET-MAD (124 atoms): 94 s on 16 vCPUs (AMD EPYC).", "r²SCAN+rVV10 relaxation of a slab, 5 runs (28 to 124 atoms): 30 to 307 s each on 16 vCPUs (AMD EPYC).", "r²SCAN+rVV10 levels of a slab (124 atoms): 131 s on 16 vCPUs (Intel Xeon)."]}